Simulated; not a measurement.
{"formula": "MnFe3Cr2(PO4)6", "space_group": "P1", "property": "refractive index and optical absorption", "method": {"name": "r²SCAN+U by independent particles, moved to HSE06's gap, without excitons, local fields, phonons or spin–orbit coupling", "program": "dft", "known_error": "We have no test on magnets, and in our tests on 54 other crystals with direct gaps over 1.2 eV, it missed the refractive index measured below the gap by 3% on average."}, "notes": ["The onsets share the error of HSE06's gap. In our tests on 44 magnetic insulators of 3d metals, HSE06 missed the measured gap, mostly an edge of absorption, by 0.7 eV on average, and was usually too wide.", "Coordinates of k are in the reciprocal axes of the conventional cell.", "The remaining notes are on the crystal's structure and ground state.", "In our tests on oxides, the gap in r²SCAN with a U missed measured ones by 0.5 eV on average, and was about as often too wide as too narrow.", "r²SCAN+U can choose the wrong magnetic order, or give one to a crystal that really has none.", "With a U, an order of the d orbitals can distort a crystal far more than it really does."], "caution": "Some of these results are doubtful; see the notes after them.", "values": {"refractive_index_at_long_wavelengths": 1.81, "electronic_permittivity": 3.29, "refractive_index_at_589_nm": 1.86, "refractive_index_at_589_nm_by_polarisation": {"at 41° from c": 1.84, "at 53° from b": 1.86, "at 22° from a": 1.88}, "birefringence_at_long_wavelengths": 0.043, "birefringence_at_589_nm": 0.046, "abbe_number": 24, "onset_of_direct_absorption_at_1_per_μm_eV": 3.76, "onset_above_band_gap_eV": 0.8, "onset_of_direct_absorption_at_10_per_μm_eV": 4.67, "direct_absorption_at_589_nm_per_μm": 0, "efficiency_of_an_ideal_solar_cell_0.5_μm_thick_by_direct_absorption_percent": 1.0}, "structure": {"cell": {"a": 8.241, "b": 8.297, "c": 8.349, "alpha": 61.59, "beta": 62.23, "gamma": 62.16}, "sites": [["Mn", "1a", 0, 0, 0], ["Fe", "1a", 0.2123, 0.2071, 0.2088], ["Fe", "1a", 0.5083, 0.4991, 0.5001], ["Fe", "1a", 0.7114, 0.7095, 0.7081], ["Cr", "1a", 0.3592, 0.3538, 0.3559], ["Cr", "1a", 0.8604, 0.8525, 0.8529], ["P", "1a", 0.1102, 0.4013, 0.8066], ["P", "1a", 0.3096, 0.9014, 0.6015], ["P", "1a", 0.4048, 0.8066, 0.1037], ["P", "1a", 0.6105, 0.3057, 0.9069], ["P", "1a", 0.8063, 0.1038, 0.4069], ["P", "1a", 0.9111, 0.6051, 0.3055], ["O", "1a", 0.0369, 0.2424, 0.8523], ["O", "1a", 0.1049, 0.9116, 0.7484], ["O", "1a", 0.1154, 0.4514, 0.2893], ["O", "1a", 0.1875, 0.3591, 0.9592], ["O", "1a", 0.2471, 0.8513, 0.0293], ["O", "1a", 0.2607, 0.4179, 0.6021], ["O", "1a", 0.2973, 0.1074, 0.4489], ["O", "1a", 0.3622, 0.9613, 0.1773], ["O", "1a", 0.3627, 0.7476, 0.5218], ["O", "1a", 0.4188, 0.6015, 0.2581], ["O", "1a", 0.4572, 0.2888, 0.1094], ["O", "1a", 0.4615, 0.8574, 0.6826], ["O", "1a", 0.5394, 0.3489, 0.7493], ["O", "1a", 0.6014, 0.2601, 0.4246], ["O", "1a", 0.6093, 0.7928, 0.9509], ["O", "1a", 0.686, 0.4599, 0.8656], ["O", "1a", 0.7562, 0.5334, 0.3396], ["O", "1a", 0.7682, 0.1009, 0.9187], ["O", "1a", 0.7944, 0.9494, 0.6125], ["O", "1a", 0.8401, 0.0291, 0.2593], ["O", "1a", 0.866, 0.6728, 0.4645], ["O", "1a", 0.9261, 0.7642, 0.1009], ["O", "1a", 0.9541, 0.605, 0.7943], ["O", "1a", 0.9636, 0.1793, 0.361]], "relaxed_in": "r²SCAN+U (U = 1.7 eV on Mn, 2.5 eV on Fe and 1 eV on Cr)", "starting_structure": "a calculated one from the Materials Project"}, "ground_state": {"method": "r²SCAN+U", "program": "dft", "energy_above_hull_meV_per_atom": 55, "magnetic_order": "ferrimagnetic"}, "notes_on_the_results": {"notes": ["Every transition is moved up by 1.61 eV, which makes the least direct gap 2.99 eV, as in HSE06. The band gap in HSE06 is 2.95 eV, and without phonons nothing is absorbed between the two.", "The transition across r²SCAN+U's least direct gap, at a point near k = (0.02, 0.29, 0.26), is forbidden or nearly so: its Kane energy 2|p|²/m is under 0.01 eV. No transition at that point up to 3.0 eV higher has a mean Kane energy of 1 eV.", "Direct absorption that is under 1 per μm, but can still matter in a thick piece, begins at the least direct gap of 2.99 eV.", "Some polarisation reaches 1 per μm at 3.05 eV, but from 3.09 to 3.63 eV none does, and only at 3.79 eV do they all. The first polarisation lies at 52° from a and the last at 23° from b, 70° apart. In between, the strongest absorption falls back to 0.00 per μm, at 3.28 eV.", "Up to 10 eV, the mean ε₂, smoothed by 0.1 eV, has peaks of 2.6 at 5.1 eV and 2.7 at 6.4 eV.", "Sunlight (AM1.5G) offers 2.1 mA/cm² above the band gap of 2.95 eV, of which a film 500 nm thick on a mirror, with no reflection at its front, absorbs 0.4. With only the radiative loss of a perfect absorber with that gap, a film's efficiency would be 1.0%. That is as uncertain as the absorption near the edge.", "The shift exceeds the gap that it corrects, so the strength of the absorption near the edge is uncertain. Where that absorption is strong, the index is uncertain too, even at long wavelengths. In a magnet one shift for all transitions is crude, and those within an ion's own shell, which colour many such crystals, are missing.", "A weaker band lies below the main absorption, and the onset at 1 per μm may be either's.", "The remaining notes are on the crystal's structure and ground state.", "The crystal's relaxation began in space group R3 with 36 atoms in the primitive cell, and didn't keep that symmetry."]}, "run_times": {"this_property": ["HSE06 single point with band energies (36 atoms, 3×3×3 k-mesh, bands at 10 k-points, spin-polarised): 3.2 min on 16 vCPUs (AMD EPYC).", "r²SCAN+U single point with independent-particle optics (36 atoms, 120 k-points, 60-point k-mesh for the optics, 259 bands, k·p interpolation between the k-points, spin-polarised): 4.2 min on 16 vCPUs (AMD EPYC).", "r²SCAN+U single point with independent-particle optics (36 atoms, 120 k-points, 1 k-point for the optics, 75 empty bands, spin-polarised): 3.1 min on 16 vCPUs (AMD EPYC).", "Together these used 2.8 vCPU-hours."]}}